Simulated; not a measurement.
{"formula": "ZrSeSBr2", "space_group": "P-1", "property": "electric field gradients and quadrupole couplings", "method": {"name": "r²SCAN+rVV10", "program": "dft", "known_error": "In our tests on 74 crystals, 83 quadrupole couplings of various elements lay typically 10% from the measured ones, and within 25% four times in five, though small ones can be far off."}, "notes": ["The gradients are for atoms at rest. Vzz is the tensor's principal value of largest size. A coupling is the size of eQVzz/h, for the isotope's tabulated quadrupole moment Q (Stone, IAEA, INDC(NDS)-0833, 2021). A site's number counts its element's sites in the structure's order.", "The remaining notes are on the crystal's structure and ground state.", "The gap in r²SCAN+rVV10 is typically 20 to 30% too narrow, by our tests."], "caution": "Some of these results are doubtful; see the notes after them.", "structure": {"cell": {"a": 6.764, "b": 6.998, "c": 7.371, "alpha": 67.93, "beta": 66.68, "gamma": 61.13}, "sites": [["Zr", "2i", 0.1387, 0.2187, 0.0009], ["Se", "2i", 0.0739, 0.5824, 0.6713], ["S", "2i", 0.2353, 0.4738, 0.1041], ["Br", "2i", 0.1897, 0.9766, 0.7596], ["Br", "2i", 0.3978, 0.8549, 0.24]], "relaxed_in": "r²SCAN+rVV10", "starting_structure": "a calculated one from the Open Quantum Materials Database"}, "values": {"sites": {"Zr": {"Vzz_1e21_V_per_m2": -1.74, "asymmetry": 0.29, "isotope": "91Zr", "quadrupole_coupling_size_MHz": 7.4, "highest_NQR_line_MHz": 2.18}, "Se": {"Vzz_1e21_V_per_m2": 51.0, "asymmetry": 0.01}, "S": {"Vzz_1e21_V_per_m2": 19.7, "asymmetry": 0.04, "isotope": "33S", "quadrupole_coupling_size_MHz": 33.0, "highest_NQR_line_MHz": 16.5}, "Br1": {"Vzz_1e21_V_per_m2": -15.5, "asymmetry": 0.89, "Vzz_axis": "at 88° to its shortest bond (to Zr)", "isotope": "79Br", "quadrupole_coupling_size_MHz": 116, "highest_NQR_line_MHz": 65.0}, "Br2": {"Vzz_1e21_V_per_m2": -16.7, "asymmetry": 0.74, "Vzz_axis": "at 87° to its shortest bond (to Zr)", "isotope": "79Br", "quadrupole_coupling_size_MHz": 125, "highest_NQR_line_MHz": 67.8}}}, "ground_state": {"method": "r²SCAN+rVV10", "program": "dft", "energy_above_hull_meV_per_atom": 11, "magnetic_order": "none"}, "notes_on_the_results": {"notes": ["By Löwdin's projections, Br1's p orbital along the axis of Vzz holds 1.88 electrons, and the two across it 1.74 each on average; Br2's p orbital along the axis of Vzz holds 1.89 electrons, and the two across it 1.74 each on average. These counts move charge from anions to cations, so they compare only between sites with like neighbours, and to about 0.03 electron. In our tests an imbalance of under 0.2 electron followed the gradient poorly.", "Where the asymmetry is near 1, Vzz's sign and axis say little."]}, "run_times": {"this_property": ["r²SCAN+rVV10 single point with electric field gradients (10 atoms, 168 k-points): 14 s on 16 vCPUs (Intel Xeon).", "r²SCAN+rVV10 single point (10 atoms, 168 k-points): 25 s on 16 vCPUs (Intel Xeon).", "Together these used 10 vCPU-minutes."]}}